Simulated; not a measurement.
{"material": "amorphous SiO₂/largely crystalline HfO₂ with an oxide layer of 75% Sc and 25% Ba", "family": "dipole layers between amorphous silica and largely crystalline hafnia", "design": {"dopant": "Ba", "codopant": "Sc", "share": 75}, "added_cations_1e14_per_cm2": {"Ba": 1.81, "Sc": 5.44}, "method": "Learned potentials made this structure. NEP89 quenched the two films, and PET-MAD relaxed them, and then, with every mass set to 25 u, melted the middle of the stack at 5000 K, held it at 3200 K for 4.5 ps, cooled it to 1400 K in 9 ps and then to 100 K, and relaxed it. r²SCAN at 500 eV (PAW, Γ point, dipole correction) then relaxed it for up to 12 steps, towards 0.12 eV/Å. Atoms tagged 0 stayed where the potentials put them, and those tagged 2 moved as one body. The undoped stacks' and crystalline oxides' values were calculated beforehand in the DFT code, with the same PAW files. A threshold shift is the vacuum step of a blank, which is the same stack with a layer of HfO₂, less this stack's.", "check_against_measurements": "This method missed its check: for six elements, differences between mean shifts were 0.32 V off, where 0.25 was allowed and predicting no change gives 0.44. That supports a large change's direction, and not its size. The other quantities are unchecked. No measured shift was compared for Ba. Measured with Sc alone, in other stacks: −0.05 V for a whole film of its oxide, with fixed charge taken out (Adachi et al., ECS Transactions 11(4), 157, 2007).", "limits": "There is no silicon channel, gate metal or fixed charge, and the layer was put at the interface by hand. The potentials have no explicit long-range electrostatics. PET-MAD's energies favour large dipoles more than r²SCAN's do, so it probably exaggerates differences between layers. The slab's free faces can set its gap. The melt's height is fixed by an assumed volume for each oxide, which the added thickness mostly repeats.", "note": "This is one small glass. Its step scatters from glass to glass by 0.6 to 1.2 V, depending on the layer, so only the mean of many is a prediction. A state's shares are as the DFT code divides it among the atoms, and another division would give other shares.", "zero_of_the_shifts": "The blank only adds HfO₂ to HfO₂, which should shift nothing, yet its vacuum step lies 0.26 ± 0.05 V from that of the stack with no layer, for an unknown cause. So the zero of these shifts is unsure by about that much, and those from the blank were mostly more negative than the measured ones.", "threshold_shift_of_all_cells_V": {"mean": -0.555, "standard_error": 0.081, "cells": 128, "mean_from_the_stack_with_no_layer": -0.291}, "r2SCAN": {"vacuum_step_hafnia_less_silica_eV": -1.687, "slab_gap_eV": 4.223, "highest_filled_state_shares": {"O": 0.95, "Si": 0.0, "Hf": 0.03, "Sc": 0.02, "Ba": 0.0}, "lowest_empty_state_shares": {"O": 0.38, "Si": 0.0, "Hf": 0.55, "Sc": 0.06, "Ba": 0.0}, "threshold_shift_V": 0.349, "largest_force_left_eV_per_angstrom": 0.098, "dopants": {"Ba": {"effective_coordination_number": 7.08, "oxygen_bond_angstrom": 2.869, "share_of_its_oxygens_on_Si": 0.24, "share_of_its_oxygens_on_Hf": 0.88}, "Sc": {"effective_coordination_number": 5.14, "oxygen_bond_angstrom": 2.083, "share_of_its_oxygens_on_Si": 0.52, "share_of_its_oxygens_on_Hf": 0.6}}, "Si_O_Si_bridges": 41, "oxygens_on_one_Si": 14, "O_O_bonds": 0}, "structure_from_the_learned_potentials": {"cell_angstrom": [10.5, 10.5, 29.0], "elements": "O Si O O O O Si O O O Si O O O Si O O Si O Si O Si O O O Si O Si Si O Si Si O O O O Si O O O O O Si O O O O O Si Si Si Si O O O O O O O O Si O O Si Si Si O O Si O Si O Hf O O O Hf Hf Hf O O O Hf Hf O O O Hf Hf O O Hf O O O O Hf O O Hf Hf Hf O O O O O O Hf O Hf O O O O O Hf O Hf Hf O Hf O Hf O O O O O O Hf O Hf O O O O O Hf Hf O O O O O O Sc Ba Sc Sc Sc O Sc Ba O O O O Sc O O O O", "tags": "1010111101100101101110101000101111011100001000010010101001000001011011002222222111221221121211111221122211222111212121212121212122112212121112111111111111111111111", "positions_angstrom": [[9.899, 3.698, 13.032], [9.276, 6.598, 8.777], [1.791, 0.087, 10.862], [2.996, 5.014, 5.06], [8.681, 3.04, 10.224], [8.686, 8.402, 11.242], [7.833, 9.484, 14.774], [0.773, 1.46, 13.193], [1.563, 6.036, 6.791], [8.34, 6.188, 10.075], [1.389, 0.066, 12.43], [9.256, 2.443, 7.345], [2.486, 1.594, 8.785], [7.982, 9.941, 13.22], [8.118, 1.306, 7.234], [8.67, 0.492, 10.883], [3.994, 6.129, 11.915], [5.619, 5.34, 8.331], [4.155, 1.001, 10.902], [3.027, 0.473, 9.868], [8.402, 7.982, 15.066], [3.418, 9.474, 7.314], [4.34, 3.5, 11.633], [8.483, 7.932, 8.259], [6.126, 4.213, 13.763], [4.455, 5.193, 5.763], [5.246, 6.572, 5.401], [1.819, 4.564, 6.128], [5.645, 2.868, 14.473], [4.248, 5.209, 7.421], [5.06, 2.052, 11.716], [1.21, 4.139, 10.059], [1.71, 3.866, 13.944], [0.165, 5.19, 10.663], [0.328, 7.123, 8.724], [6.227, 7.41, 11.241], [8.969, 9.817, 11.939], [2.715, 4.764, 9.956], [0.644, 3.569, 8.632], [4.739, 2.2, 7.477], [10.146, 8.079, 6.35], [4.772, 8.794, 6.738], [7.787, 7.09, 11.343], [6.522, 4.073, 7.812], [7.016, 1.912, 6.2], [3.622, 9.763, 8.917], [6.17, 6.789, 7.859], [6.507, 2.01, 11.056], [5.922, 2.996, 6.721], [5.887, 7.631, 6.486], [7.817, 1.704, 10.165], [8.675, 8.676, 6.833], [2.528, 10.23, 13.474], [8.685, 10.321, 6.882], [1.359, 2.997, 11.251], [0.257, 4.085, 6.024], [2.465, 3.141, 6.649], [8.076, 6.068, 12.565], [2.119, 8.528, 7.167], [7.323, 1.287, 8.648], [10.026, 3.853, 7.478], [3.101, 0.407, 6.581], [5.366, 3.873, 5.461], [5.012, 7.362, 12.323], [0.922, 7.451, 7.23], [0.905, 3.074, 12.804], [5.514, 7.127, 13.859], [9.201, 5.213, 7.878], [4.05, 4.888, 10.861], [5.311, 5.189, 9.884], [3.167, 1.871, 7.329], [7.318, 8.254, 5.996], [9.639, 2.383, 22.41], [8.284, 9.387, 23.871], [3.033, 5.883, 23.881], [8.284, 5.883, 23.872], [9.652, 5.882, 22.404], [6.982, 4.13, 23.51], [9.652, 9.384, 22.402], [9.486, 6.034, 20.299], [3.083, 0.418, 18.587], [5.291, 1.49, 17.721], [1.737, 7.633, 23.51], [6.989, 7.634, 23.502], [1.511, 1.543, 16.654], [8.225, 0.647, 21.92], [5.834, 2.385, 23.938], [8.671, 0.571, 19.681], [0.036, 7.669, 19.477], [2.976, 4.126, 21.929], [6.286, 9.806, 15.233], [1.729, 0.635, 23.518], [8.334, 1.814, 17.966], [4.462, 9.305, 20.334], [1.521, 2.661, 19.703], [4.239, 5.916, 20.237], [2.604, 9.205, 16.859], [0.581, 2.383, 23.94], [5.504, 4.131, 22.126], [3.47, 2.024, 16.891], [2.795, 4.3, 19.733], [4.399, 5.884, 22.408], [0.256, 4.131, 22.127], [5.844, 5.888, 23.93], [3.331, 8.203, 15.316], [9.318, 2.393, 20.338], [2.988, 7.635, 21.926], [5.503, 0.637, 22.126], [4.387, 2.385, 22.417], [0.059, 0.557, 18.85], [1.69, 0.636, 20.007], [1.7, 6.08, 19.681], [5.845, 9.382, 23.932], [9.944, 2.641, 15.849], [5.514, 7.635, 22.114], [3.873, 8.114, 18.01], [6.982, 0.636, 23.509], [3.189, 3.834, 17.858], [4.399, 9.385, 22.41], [3.122, 7.63, 19.759], [3.025, 2.386, 23.898], [10.182, 7.717, 16.255], [8.226, 4.124, 21.922], [8.75, 4.274, 19.758], [0.592, 5.887, 23.934], [8.696, 0.036, 15.704], [3.033, 9.386, 23.882], [4.339, 2.339, 20.315], [0.255, 0.638, 22.127], [2.974, 0.647, 21.931], [7.636, 4.053, 16.834], [7.143, 4.641, 18.788], [1.731, 4.13, 23.517], [8.276, 2.385, 23.889], [9.39, 9.251, 20.291], [0.266, 7.634, 22.117], [3.703, 0.176, 15.919], [8.239, 7.636, 21.916], [4.975, 0.635, 19.513], [4.283, 9.541, 14.259], [6.872, 10.366, 19.06], [0.591, 9.381, 23.933], [1.594, 9.042, 20.116], [9.154, 7.596, 18.004], [4.369, 8.817, 12.377], [10.497, 9.717, 12.503], [7.007, 0.806, 16.818], [3.515, 5.567, 15.334], [10.492, 2.399, 17.827], [9.004, 4.525, 11.418], [7.036, 5.912, 14.471], [0.73, 9.414, 15.791], [10.422, 4.414, 14.979], [6.782, 7.422, 19.39], [8.628, 5.103, 15.472], [1.18, 7.947, 17.806], [6.232, 5.286, 16.266], [9.662, 4.211, 18.013], [0.178, 0.83, 15.26], [4.26, 2.974, 15.331], [6.804, 2.461, 15.615], [0.673, 6.178, 15.589], [5.274, 1.69, 13.324]]}, "structure_after_r2SCAN": {"cell_angstrom": [10.5, 10.5, 29.0], "elements": "O Si O O O O Si O O O Si O O O Si O O Si O Si O Si O O O Si O Si Si O Si Si O O O O Si O O O O O Si O O O O O Si Si Si Si O O O O O O O O Si O O Si Si Si O O Si O Si O Hf O O O Hf Hf Hf O O O Hf Hf O O O Hf Hf O O Hf O O O O Hf O O Hf Hf Hf O O O O O O Hf O Hf O O O O O Hf O Hf Hf O Hf O Hf O O O O O O Hf O Hf O O O O O Hf Hf O O O O O O Sc Ba Sc Sc Sc O Sc Ba O O O O Sc O O O O", "tags": "1010111101100101101110101000101111011100001000010010101001000001011011002222222111221221121211111221122211222111212121212121212122112212121112111111111111111111111", "positions_angstrom": [[9.735, 3.678, 12.912], [9.276, 6.598, 8.777], [1.677, 0.068, 10.792], [2.996, 5.014, 5.06], [8.662, 3.02, 10.204], [8.586, 8.342, 11.206], [7.533, 9.402, 14.666], [0.586, 1.444, 13.057], [1.563, 6.036, 6.791], [8.218, 6.19, 9.999], [1.225, 0.046, 12.345], [9.256, 2.443, 7.345], [2.486, 1.594, 8.785], [7.763, 9.877, 13.129], [8.118, 1.306, 7.234], [8.557, 0.469, 10.87], [3.91, 6.131, 11.842], [5.619, 5.34, 8.331], [4.081, 0.971, 10.889], [2.966, 0.445, 9.852], [8.05, 7.872, 14.925], [3.418, 9.474, 7.314], [4.235, 3.499, 11.537], [8.483, 7.932, 8.259], [5.633, 4.358, 13.901], [4.455, 5.193, 5.763], [5.246, 6.572, 5.401], [1.819, 4.564, 6.128], [5.282, 2.889, 14.417], [4.248, 5.209, 7.421], [4.971, 2.065, 11.637], [1.148, 4.2, 10.04], [1.481, 3.801, 13.954], [0.052, 5.234, 10.592], [0.328, 7.123, 8.724], [6.064, 7.542, 11.091], [8.808, 9.769, 11.895], [2.642, 4.834, 9.897], [0.644, 3.569, 8.632], [4.739, 2.2, 7.477], [10.146, 8.079, 6.35], [4.772, 8.794, 6.738], [7.592, 7.09, 11.235], [6.522, 4.073, 7.812], [7.016, 1.912, 6.2], [3.622, 9.763, 8.917], [6.17, 6.789, 7.859], [6.432, 2.062, 11.002], [5.922, 2.996, 6.721], [5.887, 7.631, 6.486], [7.763, 1.711, 10.158], [8.675, 8.676, 6.833], [2.311, 10.202, 13.432], [8.685, 10.321, 6.882], [1.31, 3.075, 11.232], [0.257, 4.085, 6.024], [2.465, 3.141, 6.649], [7.755, 6.029, 12.448], [2.119, 8.528, 7.167], [7.323, 1.287, 8.648], [10.026, 3.853, 7.478], [3.101, 0.407, 6.581], [5.366, 3.873, 5.461], [4.82, 7.458, 12.14], [0.922, 7.451, 7.23], [0.749, 3.056, 12.741], [5.309, 7.375, 13.71], [9.201, 5.213, 7.878], [3.981, 4.899, 10.792], [5.291, 5.184, 9.878], [3.167, 1.871, 7.329], [7.318, 8.254, 5.996], [9.052, 2.11, 22.187], [7.697, 9.114, 23.648], [2.446, 5.61, 23.658], [7.696, 5.609, 23.649], [9.064, 5.609, 22.181], [6.395, 3.857, 23.287], [9.064, 9.111, 22.179], [8.944, 5.746, 20.085], [2.609, 0.131, 18.373], [4.826, 1.363, 17.598], [1.15, 7.359, 23.288], [6.401, 7.36, 23.279], [1.109, 1.235, 16.492], [7.638, 0.374, 21.697], [5.247, 2.112, 23.716], [8.167, 0.298, 19.46], [-0.532, 7.412, 19.319], [2.388, 3.852, 21.706], [5.989, 9.735, 15.113], [1.142, 0.362, 23.295], [7.912, 1.595, 17.796], [3.882, 9.048, 20.105], [0.979, 2.412, 19.421], [3.642, 5.667, 19.995], [2.203, 9.044, 16.65], [-0.006, 2.11, 23.717], [4.917, 3.858, 21.903], [3.04, 1.826, 16.719], [2.221, 4.08, 19.509], [3.812, 5.61, 22.185], [-0.332, 3.857, 21.904], [5.256, 5.615, 23.707], [2.962, 8.026, 15.116], [8.791, 2.121, 20.134], [2.401, 7.362, 21.703], [4.916, 0.364, 21.903], [3.8, 2.111, 22.194], [-0.436, 0.294, 18.658], [1.201, 0.356, 19.8], [1.117, 5.821, 19.449], [5.258, 9.108, 23.709], [9.629, 2.465, 15.666], [4.927, 7.362, 21.891], [3.422, 7.803, 17.783], [6.395, 0.363, 23.286], [2.666, 3.654, 17.636], [3.812, 9.112, 22.187], [2.526, 7.401, 19.511], [2.438, 2.113, 23.676], [9.838, 7.543, 16.116], [7.639, 3.851, 21.699], [8.198, 3.99, 19.589], [0.005, 5.614, 23.712], [8.378, -0.088, 15.629], [2.446, 9.113, 23.659], [3.758, 2.045, 20.102], [-0.332, 0.364, 21.904], [2.387, 0.374, 21.708], [7.283, 4.03, 16.658], [6.608, 4.347, 18.607], [1.143, 3.857, 23.294], [7.688, 2.112, 23.666], [8.852, 8.992, 20.076], [-0.321, 7.361, 21.894], [3.424, -0.042, 15.813], [7.652, 7.362, 21.694], [4.478, 0.363, 19.324], [4.027, 9.333, 14.141], [6.369, 10.14, 18.774], [0.004, 9.107, 23.71], [1.041, 8.816, 19.994], [8.708, 7.326, 17.774], [4.033, 8.836, 12.157], [10.326, 9.704, 12.485], [6.547, 0.697, 16.69], [3.162, 5.447, 15.322], [10.037, 2.145, 17.669], [8.868, 4.56, 11.335], [6.753, 6.037, 14.403], [0.385, 9.202, 15.587], [10.122, 4.266, 14.902], [6.039, 7.018, 18.648], [8.292, 4.979, 15.218], [0.756, 7.817, 17.718], [6.062, 5.581, 16.315], [9.122, 3.993, 17.815], [-0.18, 0.647, 15.051], [3.875, 2.822, 15.225], [6.426, 2.463, 15.552], [0.366, 6.017, 15.533], [5.154, 1.745, 13.236]]}, "run_times": ["melt and quench of 2 cells with the learned potential PET-MAD, 64 runs (163 atoms): 2,089 to 5,390 s each on 4 vCPUs (AMD EPYC, Intel Xeon).", "r²SCAN relaxation, 128 runs (163 atoms): 116 to 1,160 s each on 16 vCPUs (AMD EPYC, Intel Xeon).", "HSE06 single point, 4 runs (163 atoms): 442 to 1,558 s each on 16 vCPUs (AMD EPYC, Intel Xeon)."]}